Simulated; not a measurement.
{"formula": "Rb2TaBr6", "space_group": "Fm-3m", "property": "effective masses", "method": {"name": "r²SCAN+rVV10 without spin–orbit coupling or phonons, as the bare bands' conductivity masses, averaged over each edge's carriers at 300 K", "program": "The DFT code and BoltzTraP2 26.3.1", "known_error": "We have no test on magnets or on bands as narrow as its holes', whose masses depend strongly on the functional, and whose real carriers often hop as small polarons."}, "notes": ["The distance to the next band is the least at one k-point, among the states within 0.1 eV of the edge.", "The masses are averaged over magnetic domains.", "A density-of-states mass is that of one band with both spins which would hold as many carriers.", "Spin–orbit coupling on its heavy atoms can change the masses markedly.", "The moments are held in their order, which a real crystal may have lost at 300 K. Another order, even of nearly the same energy, can halve or double a heavy mass.", "Coordinates of k are in the reciprocal axes of the conventional cell.", "The remaining notes are on the crystal's structure and ground state.", "Without a U, the gap in r²SCAN+rVV10 of a compound with moments on an open d shell can be several times too narrow.", "r²SCAN+rVV10 can choose the wrong magnetic order, or give one to a crystal that really has none."], "caution": "Some of these results are doubtful; see the notes after them.", "structure": {"cell": {"a": 10.48}, "sites": [["Rb", "8c", 0.25, 0.25, 0.25], ["Ta", "4a", 0, 0, 0], ["Br", "24e", 0.2448, 0, 0]], "relaxed_in": "r²SCAN+rVV10", "starting_structure": "a calculated one, made by putting other elements into a structure from the Materials Project or the Crystallography Open Database and relaxing it with the learned potential PET-OMat"}, "values": {"electron_mass_mₑ": 1.7, "electron_density_of_states_mass_mₑ": 1.7, "effective_density_of_conduction_states_at_300_K_per_cm3": 5.7e+19, "conduction_bottom_at": "Γ", "distance_to_the_next_conduction_band_of_its_spin_eV": 0.0, "distance_to_the_conduction_bottom_of_the_other_spin_eV": 0.43, "hole_mass_mₑ": 3.2, "hole_density_of_states_mass_mₑ": 5.6, "effective_density_of_valence_states_at_300_K_per_cm3": 3.4e+20, "valence_top_at": "near k = (0.9, 0.5, 0.04)", "distance_to_the_next_valence_band_of_its_spin_eV": 2.25, "distance_to_the_valence_top_of_the_other_spin_eV": 2.23}, "ground_state": {"method": "r²SCAN+rVV10", "program": "dft", "energy_above_hull_meV_per_atom": 0, "magnetic_order": "ferromagnetic"}, "notes_on_the_results": {"notes": ["Two bands of one spin meet at the conduction bottom, to within 5 meV.", "The gap of these bands, 0.22 eV, is well under HSE06's, 1.11, so their edges may be other states than the real ones, or have other shapes.", "The remaining notes are on the crystal's structure and ground state.", "A distortion to a lower symmetry strains the crystal by up to 0.9% and shifts atoms by up to 0.01 Å, which is averaged out in the structure that is given.", "The ground state leaves out spin–orbit coupling, which is strong on Ta, and can change or remove the moments, and with them the order and any gap."]}, "run_times": {"this_property": ["r²SCAN+rVV10 single point with band energies, 5 runs (9 atoms, 5×5×5 k-mesh, spin-polarised): from 6 s (bands at 32 k-points) to 24 s (bands at 197 k-points) on 16 vCPUs (AMD EPYC), summing to 80 s.", "r²SCAN+rVV10 single point with band energies (9 atoms, 5×5×5 k-mesh, bands at 1 k-point, spin-polarised): 17 s on 4 vCPUs (Intel Xeon).", "BoltzTraP2, band interpolation and Boltzmann transport (9 atoms, 5 bands, 453 irreducible k-points): 4 s on 4 vCPUs (AMD EPYC).", "Together these used 23 vCPU-minutes."]}}